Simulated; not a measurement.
{"series": "Core levels after adsorption of the monoaminosilanes on bare MgO(100)", "what_changes": "the amino group", "about": "These values are gathered from the members' own records, and the series may have further members that aren't given here. A pair of members is compared in the methods that have both. The methods disagree on it if two put it in opposite orders, each by more than any stated margin, and it's otherwise too close to tell if one is within that margin. Signs are counted likewise. A percentage is null where the mean size is within the margin. Agreement between methods doesn't show that they're right.", "quantities": [{"quantity": "Si 2p3/2 binding energy from the clean face's vacuum level, in eV", "methods_and_checks": ["Plane-wave PAW DFT in VASP 6.6.1, as the difference of total energies with and without a core hole, corrected on a surface for the hole's periodic images. Each functional takes the same structure, which r²SCAN+rVV10 in our DFT code relaxed, mostly from a learned potential's proposal. Each element's binding energies are tied to one measured line, so the functionals' agreement on their size shows little, and it's their changes between members that test them. The runs have a frozen core, and on our test molecules r²SCAN's 2p shifts of Al, Si, P and S were on average 6 to 7% larger than all-electron PySCF's, by up to 0.6 eV, and some metals' were off by as large a share or more. A small shift whose initial- and final-state parts nearly cancel can be off by a larger one. A member with unlike atoms of an element gives the sort that its note names. Unless the quantity names an element, that atom can be of another element from one member to the next, as the one that binds comes first. Outside metals each face has its own zero, its vacuum level, so a change of binding energy between faces includes that of their potentials, and spectra wouldn't show it as it stands. Members can differ in their site and coverage, and their own records have the known errors."], "members": [{"member": "SiH3(NMe2)", "note": "2p3/2 of Si in SiH3(NMe2), bonded to 3 H and N, and to O of the surface; its sort is unchecked against measurements", "r²SCAN": 105.35, "HSE06": 105.37, "PBEsol": 105.26}, {"member": "SiH3(NiPr2)", "note": "2p3/2 of Si in SiH3(NiPr2), bonded to 3 H and N, and to O of the surface; its sort is unchecked against measurements", "r²SCAN": 105.11, "HSE06": 105.13, "PBEsol": 105.03}, {"member": "SiH3(NSi2H6)", "note": "2p3/2 of Si in SiH3(NSi2H6), bonded to 3 H and N, and to O of the surface; its sort is unchecked against measurements", "r²SCAN": 105.58, "HSE06": 105.58, "PBEsol": 105.46}], "agreement": {"margin": 0.1, "all methods": {"on_each_member's_sign": {"agree": 3, "disagree": 0}, "on_each_pair's_order": {"agree": 3, "disagree": 0}}, "HSE06 against r²SCAN": {"on_each_member's_sign": {"agree": 3, "disagree": 0}, "on_each_pair's_order": {"agree": 3, "disagree": 0}, "mean_difference": 0.0133, "mean_absolute_difference_as_percent_of_the_mean_size": 0.0, "mean_absolute_difference_in_changes_between_members_as_percent_of_their_mean_size": 4.3}, "PBEsol against r²SCAN": {"on_each_member's_sign": {"agree": 3, "disagree": 0}, "on_each_pair's_order": {"agree": 3, "disagree": 0}, "mean_difference": -0.0967, "mean_absolute_difference_as_percent_of_the_mean_size": 0.1, "mean_absolute_difference_in_changes_between_members_as_percent_of_their_mean_size": 8.5}}}, {"quantity": "shift of the named atom's line from the free molecule's, in eV", "methods_and_checks": ["Plane-wave PAW DFT in VASP 6.6.1, as the difference of total energies with and without a core hole, corrected on a surface for the hole's periodic images. Each functional takes the same structure, which r²SCAN+rVV10 in our DFT code relaxed, mostly from a learned potential's proposal. Each element's binding energies are tied to one measured line, so the functionals' agreement on their size shows little, and it's their changes between members that test them. The runs have a frozen core, and on our test molecules r²SCAN's 2p shifts of Al, Si, P and S were on average 6 to 7% larger than all-electron PySCF's, by up to 0.6 eV, and some metals' were off by as large a share or more. A small shift whose initial- and final-state parts nearly cancel can be off by a larger one. A member with unlike atoms of an element gives the sort that its note names. Unless the quantity names an element, that atom can be of another element from one member to the next, as the one that binds comes first. Outside metals each face has its own zero, its vacuum level, so a change of binding energy between faces includes that of their potentials, and spectra wouldn't show it as it stands. Members can differ in their site and coverage, and their own records have the known errors."], "members": [{"member": "SiH3(NMe2)", "note": "2p3/2 of Si in SiH3(NMe2), bonded to 3 H and N, and to O of the surface; counted from free SiH3(NMe2)'s Si bonded to 3 H and N; its sort is unchecked against measurements", "r²SCAN": -1.36, "HSE06": -1.35, "PBEsol": -1.42}, {"member": "SiH3(NiPr2)", "note": "2p3/2 of Si in SiH3(NiPr2), bonded to 3 H and N, and to O of the surface; counted from free SiH3(NiPr2)'s Si bonded to 3 H and N; its sort is unchecked against measurements", "r²SCAN": -1.3, "HSE06": -1.31, "PBEsol": -1.36}, {"member": "SiH3(NSi2H6)", "note": "2p3/2 of Si in SiH3(NSi2H6), bonded to 3 H and N, and to O of the surface; counted from free SiH3(NSi2H6)'s Si bonded to 3 H and N; its sort is unchecked against measurements", "r²SCAN": -1.58, "HSE06": -1.57, "PBEsol": -1.64}], "agreement": {"margin": 0.1, "all methods": {"on_each_member's_sign": {"agree": 3, "disagree": 0}, "on_each_pair's_order": {"agree": 2, "disagree": 0, "too_close_to_tell": 1}}, "HSE06 against r²SCAN": {"on_each_member's_sign": {"agree": 3, "disagree": 0}, "on_each_pair's_order": {"agree": 2, "disagree": 0, "too_close_to_tell": 1}, "mean_difference": 0.00333, "mean_absolute_difference_as_percent_of_the_mean_size": 0.7, "mean_absolute_difference_in_changes_between_members_as_percent_of_their_mean_size": 7.1}, "PBEsol against r²SCAN": {"on_each_member's_sign": {"agree": 3, "disagree": 0}, "on_each_pair's_order": {"agree": 2, "disagree": 0, "too_close_to_tell": 1}, "mean_difference": -0.06, "mean_absolute_difference_as_percent_of_the_mean_size": 4.2, "mean_absolute_difference_in_changes_between_members_as_percent_of_their_mean_size": 0.0}}}, {"quantity": "N 1s binding energy from the clean face's vacuum level, in eV", "methods_and_checks": ["Plane-wave PAW DFT in VASP 6.6.1, as the difference of total energies with and without a core hole, corrected on a surface for the hole's periodic images. Each functional takes the same structure, which r²SCAN+rVV10 in our DFT code relaxed, mostly from a learned potential's proposal. Each element's binding energies are tied to one measured line, so the functionals' agreement on their size shows little, and it's their changes between members that test them. The runs have a frozen core, and on our test molecules r²SCAN's 2p shifts of Al, Si, P and S were on average 6 to 7% larger than all-electron PySCF's, by up to 0.6 eV, and some metals' were off by as large a share or more. A small shift whose initial- and final-state parts nearly cancel can be off by a larger one. A member with unlike atoms of an element gives the sort that its note names. Unless the quantity names an element, that atom can be of another element from one member to the next, as the one that binds comes first. Outside metals each face has its own zero, its vacuum level, so a change of binding energy between faces includes that of their potentials, and spectra wouldn't show it as it stands. Members can differ in their site and coverage, and their own records have the known errors."], "members": [{"member": "SiH3(NMe2)", "note": "1s of N in SiH3(NMe2), bonded to 2 C and Si, and to Mg of the surface; its sort is unchecked against measurements", "r²SCAN": 403.04, "HSE06": 403.04, "PBEsol": 403.2}, {"member": "SiH3(NiPr2)", "note": "1s of N in SiH3(NiPr2), bonded to 2 C and Si; its sort is unchecked against measurements", "r²SCAN": 402.31, "HSE06": 402.33, "PBEsol": 402.5}, {"member": "SiH3(NSi2H6)", "note": "1s of N in SiH3(NSi2H6), bonded to 3 Si, and to Mg of the surface; its sort is unchecked against measurements", "r²SCAN": 402.33, "HSE06": 402.32, "PBEsol": 402.46}], "agreement": {"margin": 0.1, "all methods": {"on_each_member's_sign": {"agree": 3, "disagree": 0}, "on_each_pair's_order": {"agree": 2, "disagree": 0, "too_close_to_tell": 1}}, "HSE06 against r²SCAN": {"on_each_member's_sign": {"agree": 3, "disagree": 0}, "on_each_pair's_order": {"agree": 2, "disagree": 0, "too_close_to_tell": 1}, "mean_difference": 0.00333, "mean_absolute_difference_as_percent_of_the_mean_size": 0.0, "mean_absolute_difference_in_changes_between_members_as_percent_of_their_mean_size": 4.1}, "PBEsol against r²SCAN": {"on_each_member's_sign": {"agree": 3, "disagree": 0}, "on_each_pair's_order": {"agree": 2, "disagree": 0, "too_close_to_tell": 1}, "mean_difference": 0.16, "mean_absolute_difference_as_percent_of_the_mean_size": 0.0, "mean_absolute_difference_in_changes_between_members_as_percent_of_their_mean_size": 8.2}}}, {"quantity": "C 1s binding energy from the clean face's vacuum level, in eV", "methods_and_checks": ["Plane-wave PAW DFT in VASP 6.6.1, as the difference of total energies with and without a core hole, corrected on a surface for the hole's periodic images. Each functional takes the same structure, which r²SCAN+rVV10 in our DFT code relaxed, mostly from a learned potential's proposal. Each element's binding energies are tied to one measured line, so the functionals' agreement on their size shows little, and it's their changes between members that test them. The runs have a frozen core, and on our test molecules r²SCAN's 2p shifts of Al, Si, P and S were on average 6 to 7% larger than all-electron PySCF's, by up to 0.6 eV, and some metals' were off by as large a share or more. A small shift whose initial- and final-state parts nearly cancel can be off by a larger one. A member with unlike atoms of an element gives the sort that its note names. Unless the quantity names an element, that atom can be of another element from one member to the next, as the one that binds comes first. Outside metals each face has its own zero, its vacuum level, so a change of binding energy between faces includes that of their potentials, and spectra wouldn't show it as it stands. Members can differ in their site and coverage, and their own records have the known errors."], "members": [{"member": "SiH3(NMe2)", "note": "1s of C in SiH3(NMe2), bonded to 3 H and N; its sort is unchecked against measurements", "r²SCAN": 290.01, "HSE06": 290.01, "PBEsol": 289.99}, {"member": "SiH3(NiPr2)", "note": "1s of C in SiH3(NiPr2), bonded to H, N and 2 C; its sort is unchecked against measurements", "r²SCAN": 289.81, "HSE06": 289.83, "PBEsol": 289.88}], "agreement": {"margin": 0.1, "all methods": {"on_each_member's_sign": {"agree": 2, "disagree": 0}, "on_each_pair's_order": {"agree": 1, "disagree": 0}}, "HSE06 against r²SCAN": {"on_each_member's_sign": {"agree": 2, "disagree": 0}, "on_each_pair's_order": {"agree": 1, "disagree": 0}, "mean_difference": 0.01, "mean_absolute_difference_as_percent_of_the_mean_size": 0.0, "mean_absolute_difference_in_changes_between_members_as_percent_of_their_mean_size": 10.0}, "PBEsol against r²SCAN": {"on_each_member's_sign": {"agree": 2, "disagree": 0}, "on_each_pair's_order": {"agree": 1, "disagree": 0}, "mean_difference": 0.025, "mean_absolute_difference_as_percent_of_the_mean_size": 0.0, "mean_absolute_difference_in_changes_between_members_as_percent_of_their_mean_size": 45.0}}}, {"quantity": "shift from the substrate's own line, of a surface atom that the species has changed, in eV", "methods_and_checks": ["Plane-wave PAW DFT in VASP 6.6.1, as the difference of total energies with and without a core hole, corrected on a surface for the hole's periodic images. Each functional takes the same structure, which r²SCAN+rVV10 in our DFT code relaxed, mostly from a learned potential's proposal. Each element's binding energies are tied to one measured line, so the functionals' agreement on their size shows little, and it's their changes between members that test them. The runs have a frozen core, and on our test molecules r²SCAN's 2p shifts of Al, Si, P and S were on average 6 to 7% larger than all-electron PySCF's, by up to 0.6 eV, and some metals' were off by as large a share or more. A small shift whose initial- and final-state parts nearly cancel can be off by a larger one. A member with unlike atoms of an element gives the sort that its note names. Unless the quantity names an element, that atom can be of another element from one member to the next, as the one that binds comes first. Outside metals each face has its own zero, its vacuum level, so a change of binding energy between faces includes that of their potentials, and spectra wouldn't show it as it stands. Members can differ in their site and coverage, and their own records have the known errors."], "members": [{"member": "SiH3(NMe2)", "note": "2p3/2 of surface Mg bonded to 5 O, and to N of the species; its sort is unchecked against measurements", "r²SCAN": 0.63, "HSE06": 0.66, "PBEsol": 0.61}, {"member": "SiH3(NiPr2)", "note": "1s of surface O bonded to 5 Mg, and to Si of the species; its sort is unchecked against measurements", "r²SCAN": 1.38, "HSE06": 1.4, "PBEsol": 1.28}, {"member": "SiH3(NSi2H6)", "note": "2p3/2 of surface Mg bonded to 5 O, and to N of the species; its sort is unchecked against measurements", "r²SCAN": 0.62, "HSE06": 0.63, "PBEsol": 0.59}], "agreement": {"margin": 0.1, "all methods": {"on_each_member's_sign": {"agree": 3, "disagree": 0}, "on_each_pair's_order": {"agree": 2, "disagree": 0, "too_close_to_tell": 1}}, "HSE06 against r²SCAN": {"on_each_member's_sign": {"agree": 3, "disagree": 0}, "on_each_pair's_order": {"agree": 2, "disagree": 0, "too_close_to_tell": 1}, "mean_difference": 0.02, "mean_absolute_difference_as_percent_of_the_mean_size": 2.3, "mean_absolute_difference_in_changes_between_members_as_percent_of_their_mean_size": 2.6}, "PBEsol against r²SCAN": {"on_each_member's_sign": {"agree": 3, "disagree": 0}, "on_each_pair's_order": {"agree": 2, "disagree": 0, "too_close_to_tell": 1}, "mean_difference": -0.05, "mean_absolute_difference_as_percent_of_the_mean_size": 5.7, "mean_absolute_difference_in_changes_between_members_as_percent_of_their_mean_size": 10.5}}}]}